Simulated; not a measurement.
{"material": "amorphous Hf₇₈La₁₄Si₈ oxide", "family": "amorphous high-κ oxides", "design": {"base": "Hf", "second": "La", "second_percent": 14, "third": "Si", "third_percent": 8, "fourth": null, "fourth_percent": 0, "nitrogen": 0}, "nominal_atomic_percent": {"Hf": 26.62, "La": 4.78, "O": 65.87, "Si": 2.73}, "method": "One cell of this glass, which learned potentials quenched from the melt and DFT then relaxed. One cell's values scatter about the glass's. Springs kept the hot anions from pairing. So fast a quench leaves more disorder than a real glass has, and the composition may really crystallise or unmix. VASP then calculated the cells in r²SCAN+rVV10 at one k-point, without spin. A cell counts as relaxed if no force is over 0.15 eV/Å. A learned potential proposes how the ions follow a strain or a field, and directions in which it slides are pinned. That can leave one cell's modulus a fifth too high. The moduli are Voigt's averages, an upper bound. Neighbours are counted within 1.32 times the cation's usual distance to its three nearest anions, and their means are over the cations. The mean bond length averages each kind of bond's median. The formation energy is from the elements' crystals and molecules, whose runs had their own cutoff and k-meshes, with no correction. The electrons' responses are plain r²SCAN's. The spectrum is of independent electrons on a finer mesh, with the empty bands raised by HSE06's shift. Tauc's line is fitted where α is 30,000 to 200,000 per cm, and no gap is given where it ends well below the cells' lowest transitions. The index is at 633 nm, from ε∞ in a finite field, with that spectrum's dispersion.", "check_against_measurements": {"summary": "Against measurements on dense films and bulk glasses of oxides and oxynitrides, this method's mean error, and its root-mean-square error in a change, were: density 1% low and 5% (45 cases); Young's modulus 18% low and 21% (29 cases); index 1% high and 3% (34 cases); dielectric constant κ 3% low and 37% (76 cases); Tauc gap 13% low and 23% (31 cases, and 1 with no value). Over amorphous materials of all sorts, they were 1% high and 2% for 50 bond lengths, and 1% high and 13% for 53 coordination numbers. No formation energy or thermal conductivity was compared.", "properties": {"density": {"bar": "met", "least_change_taken_as_resolved": "12%"}, "Young's modulus": {"bar": "missed, with an error in a change of 21% (23% among films), against a bar of 11% and 64% for predicting no change", "least_change_taken_as_resolved": "26%"}, "refractive index": {"bar": "missed, with an error in a change of 4.1% among films, against a bar of 3.5% and 19% for predicting no change", "least_change_taken_as_resolved": "7%"}, "dielectric constant κ": {"bar": "missed, with an error in a change of 37% (45% among films), against a bar of 15% and 90% for predicting no change", "least_change_taken_as_resolved": "57%"}, "Tauc gap": {"bar": "missed, with an error in a change of 23%, against a bar of 9% and 39% for predicting no change", "least_change_taken_as_resolved": "26%"}, "mean bond length": {"bar": "missed, with an error in a change of 2.7% among films, against a bar of 2% and 22% for predicting no change", "least_change_taken_as_resolved": "4%"}, "mean coordination number": {"bar": "missed, with an error in a change of 13% (15% among films), against a bar of 10% and 69% for predicting no change", "least_change_taken_as_resolved": "17%"}}}, "atoms_in_the_cell": {"Hf": 26, "La": 4, "O": 64, "Si": 3}, "density_g_per_cm3": 8.3, "youngs_modulus_gpa": 113.987, "mean_coordination": 6.182, "mean_bond_length_angstrom": 2.118, "formation_energy_ev_per_atom": -3.684, "bulk_modulus_gpa": 109.451, "shear_modulus_gpa": 42.968, "failures": [], "structure_from_the_learned_potential": {"cubic_cell_side_angstrom": 10.859, "positions_angstrom": {"Hf": [[4.2, 2.997, 10.139], [3.089, 9.265, 1.628], [6.67, 8.794, 2.95], [6.558, 1.068, 4.754], [6.35, 1.072, 1.202], [0.282, 1.21, 4.72], [0.94, 4.858, 2.388], [2.973, 9.438, 7.91], [2.785, 6.612, 10.379], [9.717, 9.803, 2.915], [3.836, 10.517, 4.992], [3.107, 2.098, 2.82], [0.324, 7.301, 8.115], [6.602, 9.821, 7.606], [8.375, 7.103, 5.341], [7.441, 6.867, 8.487], [8.028, 3.455, 10.225], [0.466, 4.287, 8.83], [6.397, 4.024, 7.367], [5.772, 8.974, 10.541], [9.909, 9.733, 6.689], [5.028, 6.848, 5.86], [8.86, 1.898, 6.78], [5.994, 5.816, 0.529], [10.743, 4.378, 5.596], [10.454, 2.229, 1.156]], "La": [[3.2, 2.727, 6.7], [7.91, 4.05, 3.222], [9.092, 10.389, 10.104], [1.57, 7.793, 4.844]], "O": [[4.851, 9.688, 8.853], [5.614, 0.205, 6.419], [8.485, 1.823, 0.635], [7.819, 2.726, 8.348], [4.417, 1.959, 1.368], [4.95, 2.939, 8.3], [3.004, 1.47, 9.922], [2.153, 0.694, 3.989], [0.808, 5.515, 7.095], [6.866, 1.995, 2.974], [8.069, 8.754, 6.561], [5.843, 7.032, 9.806], [7.255, 5.838, 6.664], [7.506, 8.771, 9.302], [6.765, 10.807, 10.472], [2.644, 7.473, 8.608], [3.703, 6.445, 4.274], [7.809, 10.316, 2.206], [8.573, 8.284, 3.657], [8.348, 0.42, 5.278], [10.211, 9.043, 8.577], [4.428, 1.634, 4.46], [10.663, 0.829, 6.673], [4.76, 4.92, 6.473], [6.409, 7.276, 4.457], [10.045, 3.793, 2.379], [10.216, 7.57, 6.099], [6.568, 7.653, 1.31], [8.406, 0.113, 7.852], [0.343, 0.972, 10.559], [3.183, 4.002, 3.416], [3.76, 8.583, 6.042], [1.21, 8.897, 6.93], [4.043, 7.96, 0.395], [10.38, 0.887, 2.726], [2.944, 0.283, 6.713], [6.929, 4.954, 9.212], [7.056, 2.817, 5.841], [10.747, 6.302, 1.517], [9.892, 8.881, 0.979], [2.275, 3.604, 8.767], [5.926, 7.889, 7.313], [0.925, 6.006, 9.791], [5.103, 10.015, 1.466], [7.652, 4.802, 0.921], [0.614, 8.554, 2.785], [10.689, 9.991, 4.728], [5.714, 10.135, 4.091], [5.279, 5.318, 2.387], [10.152, 3.456, 7.375], [9.097, 5.331, 4.752], [3.218, 9.147, 3.544], [1.605, 8.092, 0.526], [10.115, 3.556, 10.339], [0.899, 5.53, 4.205], [6.161, 2.701, 10.734], [9.664, 2.693, 4.927], [1.979, 10.037, 9.533], [4.135, 5.002, 10.6], [1.522, 2.932, 1.68], [2.291, 0.145, 1.186], [2.673, 5.938, 1.85], [1.327, 2.938, 5.291], [9.392, 6.427, 8.609]], "Si": [[1.894, 0.465, 10.468], [0.235, 7.848, 1.357], [3.788, 5.454, 2.998]]}}, "structure_relaxed_by_dft": {"cubic_cell_side_angstrom": 10.805, "positions_angstrom": {"Hf": [[4.169, 2.957, 10.123], [2.785, 9.093, 1.662], [6.593, 8.783, 2.905], [6.542, 1.084, 4.76], [6.348, 1.056, 1.198], [0.307, 1.168, 4.676], [1.037, 4.809, 2.378], [2.962, 9.399, 7.847], [2.836, 6.596, 10.235], [9.668, 9.734, 2.873], [3.832, 10.443, 4.937], [3.1, 2.065, 2.78], [0.297, 7.253, 8.083], [6.543, 9.843, 7.649], [8.297, 7.094, 5.33], [7.344, 6.882, 8.471], [8.017, 3.478, 10.216], [0.504, 4.246, 8.793], [6.368, 4.008, 7.38], [5.679, 8.973, 10.539], [9.854, 9.671, 6.653], [5.011, 6.801, 5.883], [8.847, 1.894, 6.765], [5.977, 5.75, 0.504], [10.715, 4.34, 5.542], [10.433, 2.224, 1.15]], "La": [[3.216, 2.686, 6.69], [7.906, 4.034, 3.208], [9.039, 10.335, 10.077], [1.569, 7.748, 4.837]], "O": [[4.784, 9.692, 8.83], [5.567, 0.25, 6.421], [8.459, 1.828, 0.643], [7.851, 2.797, 8.323], [4.397, 1.916, 1.332], [4.965, 2.886, 8.291], [3.004, 1.411, 9.811], [2.158, 0.626, 3.901], [0.804, 5.476, 7.048], [6.844, 1.994, 2.978], [7.998, 8.685, 6.617], [5.669, 7.011, 9.762], [7.116, 5.86, 6.643], [7.426, 8.728, 9.332], [6.69, 0.027, 10.323], [2.685, 7.409, 8.463], [3.696, 6.381, 4.325], [7.808, 10.284, 2.16], [8.52, 8.258, 3.651], [8.321, 0.377, 5.284], [10.115, 8.98, 8.553], [4.404, 1.651, 4.421], [10.64, 0.797, 6.623], [4.713, 4.849, 6.472], [6.346, 7.273, 4.444], [10.091, 3.746, 2.445], [10.143, 7.537, 6.075], [6.484, 7.594, 1.291], [8.375, 0.143, 7.845], [0.338, 0.954, 10.49], [3.103, 4.031, 3.27], [3.724, 8.545, 6.01], [1.169, 8.849, 6.906], [3.902, 8.071, 0.363], [10.351, 0.857, 2.694], [2.902, 0.279, 6.637], [6.859, 4.969, 9.226], [7.037, 2.81, 5.842], [10.685, 6.206, 1.534], [9.757, 8.752, 0.986], [2.329, 3.602, 8.781], [5.842, 7.917, 7.321], [0.959, 5.963, 9.718], [5.222, 9.985, 1.532], [7.698, 4.839, 0.941], [0.77, 8.549, 2.611], [10.657, 9.88, 4.672], [5.726, 10.1, 4.13], [5.286, 5.294, 2.39], [10.192, 3.382, 7.332], [9.024, 5.297, 4.804], [3.27, 9.04, 3.531], [1.479, 7.991, 0.331], [10.102, 3.552, 10.309], [0.899, 5.522, 4.186], [6.148, 2.778, 10.738], [9.625, 2.647, 4.905], [1.911, 9.942, 9.445], [4.093, 4.954, 10.605], [1.568, 2.903, 1.575], [2.292, 0.109, 1.149], [2.691, 6.104, 1.887], [1.368, 2.904, 5.171], [9.302, 6.374, 8.552]], "Si": [[1.884, 0.428, 10.375], [0.189, 7.735, 1.264], [3.794, 5.485, 2.985]]}}, "run_times": ["melt and quench on the learned potential PET-MAD-S 1.6 (with VASP's single points, to correct its pressure), 6 runs (97 to 102 atoms): 3,108 to 7,745 s each on 4 vCPUs (AMD EPYC, Intel Xeon).", "r²SCAN+rVV10 relaxation in VASP, 6 runs (97 to 102 atoms): 506 to 3,589 s each on 16 vCPUs (AMD EPYC, Intel Xeon).", "r²SCAN response to a field in VASP, 4 runs (97 to 102 atoms): 1,177 to 2,418 s each on 16 vCPUs (AMD EPYC, Intel Xeon).", "r²SCAN+rVV10 force constants in VASP, 4 runs (97 to 102 atoms): 748 to 1,043 s each on 16 vCPUs (AMD EPYC, Intel Xeon).", "r²SCAN+rVV10 elastic constants in VASP, 6 runs (97 to 102 atoms): 1,094 to 1,915 s each on 16 vCPUs (AMD EPYC, Intel Xeon).", "HSE06 levels in VASP, 4 runs (97 to 102 atoms): 266 to 398 s each on 16 vCPUs (AMD EPYC, Intel Xeon).", "r²SCAN optical spectrum in VASP, 4 runs (97 to 102 atoms): 633 to 1,116 s each on 16 vCPUs (AMD EPYC, Intel Xeon)."]}